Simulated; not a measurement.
{"formula": "Ni3As2", "space_group": "Ibam", "property": "band gap", "method": {"name": "HSE06, without phonons or spin–orbit coupling", "program": "dft", "known_error": "In our tests HSE06 closed several narrow gaps, of up to 0.3 eV, and an optical one of 0.75 eV. A zero can also be false where the real crystal has a lower symmetry."}, "values": {"band_gap_eV": 0.0}, "structure": {"cell": {"a": 5.825, "b": 9.691, "c": 4.678}, "sites": [["Ni", "4a", 0, 0, 0.25], ["Ni", "8j", 0.1343, 0.3936, 0], ["As", "8j", 0.2428, 0.1492, 0]], "relaxed_in": "r²SCAN", "starting_structure": "a calculated one from the Alexandria database"}, "ground_state": {"method": "r²SCAN", "program": "dft", "energy_above_hull_meV_per_atom": 30, "band_gap_eV": 0.0, "magnetic_order": "none"}, "notes_on_the_results": {"notes": ["The remaining notes are on the crystal's structure and ground state.", "An estimate puts this formula's other structure higher. It rests on a stored DFT result in the DFT code's r²SCAN."]}, "run_times": {"this_property": ["HSE06 single point with band energies (10 atoms, 135 k-points, bands at 11 k-points): 45 s on 16 vCPUs (Intel Xeon Platinum 8488C)."]}}